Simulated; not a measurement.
{"material": "amorphous Zr₈₅La₁₅ oxynitride with 20% N", "nominal_atomic_percent": {"La": 5.45, "N": 12.73, "O": 50.91, "Zr": 30.91}, "how_its_cells_were_made": "The learned potential PET-MAD-S 1.6 cooled 6 melts of about 100 atoms (starting temperature 3800 to 4400 K) at 84 to 290 K/ps, with its pressure corrected to DFT's, to 45% of their starting temperature, and then to 300 K in a few ps. VASP, in r²SCAN+rVV10 without spin, then relaxed each glass's atoms and volume at 0 K. Springs kept the hot anions from pairing. So fast a quench leaves more disorder than a real glass has, and the composition may really crystallise or unmix.", "cell": "Number 5 of 6. One cell's values scatter about the glass's.", "atoms_in_the_cell": {"La": 5, "N": 13, "O": 50, "Zr": 31}, "structure": {"method": "A learned potential's quench, last relaxed in r²SCAN+rVV10 by our DFT code.", "cubic_cell_side_angstrom": 10.933, "positions_angstrom": {"La": [[7.42, 7.38, 8.76], [3.0, 9.36, 0.84], [9.43, 6.14, 0.73], [6.37, 5.67, 2.2], [2.18, 5.61, 2.1]], "N": [[7.12, 3.27, 7.11], [1.67, 1.99, 7.22], [2.87, 3.19, 4.62], [8.75, 9.76, 2.35], [5.81, 8.26, 5.98], [6.78, 10.82, 4.49], [9.99, 1.5, 2.03], [6.16, 8.01, 3.13], [3.87, 0.1, 7.68], [4.12, 3.47, 7.19], [10.78, 3.83, 9.21], [1.36, 5.1, 6.97], [0.42, 7.76, 7.49]], "O": [[2.12, 9.43, 9.4], [1.31, 5.93, 4.48], [2.17, 2.36, 9.78], [3.67, 0.49, 10.49], [6.94, 1.39, 2.19], [9.89, 7.1, 9.63], [3.65, 7.07, 0.48], [3.12, 8.67, 5.58], [0.53, 8.31, 4.76], [1.39, 10.77, 2.51], [0.86, 3.83, 3.13], [5.49, 3.62, 1.02], [8.09, 4.01, 1.77], [3.87, 1.72, 2.14], [0.22, 6.73, 2.15], [9.01, 7.87, 5.33], [4.29, 5.66, 3.26], [10.51, 4.14, 1.06], [8.59, 6.58, 2.83], [0.9, 10.54, 5.79], [10.1, 3.34, 6.54], [8.85, 5.44, 7.53], [5.69, 2.11, 9.88], [3.9, 4.27, 9.81], [1.79, 5.7, 9.52], [7.24, 7.46, 0.31], [0.7, 8.8, 0.55], [8.87, 1.88, 10.16], [9.53, 9.81, 10.47], [8.34, 2.5, 4.57], [6.54, 4.9, 4.65], [9.21, 10.91, 5.42], [8.77, 9.18, 7.91], [3.33, 0.4, 4.39], [0.32, 1.99, 4.55], [2.08, 3.12, 1.17], [5.2, 10.18, 1.81], [7.02, 10.5, 10.48], [0.64, 0.6, 10.7], [9.85, 4.85, 4.49], [5.4, 2.03, 5.16], [2.97, 8.33, 3.05], [10.91, 10.64, 8.19], [8.97, 1.39, 7.58], [3.22, 7.4, 7.88], [5.26, 8.89, 9.1], [5.59, 5.91, 8.72], [3.87, 6.09, 5.72], [7.52, 4.15, 9.84], [6.75, 0.24, 7.84]], "Zr": [[0.28, 2.64, 10.88], [8.57, 10.9, 9.05], [2.0, 2.06, 3.08], [10.74, 1.31, 6.42], [1.93, 9.77, 4.22], [0.87, 3.99, 5.27], [8.18, 4.35, 5.71], [3.5, 1.63, 6.2], [10.55, 10.44, 1.22], [4.57, 4.31, 5.18], [7.0, 9.18, 1.36], [1.91, 6.97, 6.21], [7.25, 8.77, 4.69], [4.36, 8.95, 7.25], [5.34, 0.06, 9.34], [5.27, 0.69, 3.27], [10.25, 6.81, 3.91], [10.8, 5.77, 8.29], [5.69, 3.89, 8.61], [7.23, 2.67, 0.54], [10.29, 9.16, 6.36], [4.45, 7.52, 4.27], [3.7, 6.41, 9.57], [0.16, 8.84, 9.45], [8.9, 3.27, 8.53], [9.81, 3.35, 2.84], [8.54, 0.58, 3.41], [7.21, 1.3, 6.12], [2.01, 0.46, 8.87], [3.86, 2.52, 0.25], [2.3, 3.82, 8.35]]}}, "density": {"method": "The volume that VASP's r²SCAN+rVV10 gave after the learned potential's quench.", "known_error": "It was 4% from the measured density (root mean square) in 45 oxide glasses and dense films.", "g_per_cm3": 5.72}, "thermal_conductivity": {"method": "Calculated by the harmonic theory of Allen and Feldman, in r²SCAN+rVV10 without spin, by our plane-wave PAW DFT code. That relaxed the cell's atoms again at its volume, to 0.003 eV/Å, and found its force constants by perturbation theory, at 500 eV and Γ. They were interpolated to 4×4×4 wavevectors, with the long-ranged forces of the Born charges. A mode's diffusivity sums its couplings to the others by the heat flux, and we gave that sum's delta function a Gaussian's standard deviation of 1.1 meV, which is four spacings of the lower half of the modes. The modes have Bose–Einstein statistics, and the structure is frozen at every temperature. Anharmonicity, the long free paths of sound waves, any electrons' heat and a film's interfaces are left out.", "known_error": "It usually reads low, and it failed its check on films. For about 55 bulk oxide glasses at room temperature, it gave a median 0.8 of the measured value, and 0.65 to 1.1 for eight in ten. About a quarter of those were measured as diffusivities, which we multiplied by our own heat capacities. For 19 oxide and nitride films the median was 0.8 too, but that range was 0.5 to 1.6, and it predicted the changes between one laboratory's films no better than assuming none. In–Zn and In–Ga–Zn oxides read 0.45 to 0.75, and no oxide of Hf or Zr could be checked. Other temperatures are nearly unchecked, and the cold values can be much lower still, as Si₃N₄'s was at 100 K.", "cautions": ["Some of these results are doubtful; see the notes after them."], "at_300_k_w_per_m_k": 0.951, "along_x_y_and_z_at_300_k_w_per_m_k": [0.992, 0.89, 0.971], "by_temperature_w_per_m_k": {"100 K": 0.457, "150 K": 0.652, "200 K": 0.79, "250 K": 0.885, "300 K": 0.951, "400 K": 1.03, "500 K": 1.07, "600 K": 1.1}, "notes_on_the_results": {"cautions": ["In this cell, the Bragg reflections are near or over our limit for a glass, so there may be some crystalline order."]}}, "dielectric_response": {"method": "Perturbation theory in r²SCAN+rVV10 by our DFT code, on a shifted 2×2×2 mesh, with the ions' part from the harmonic modes at Γ. One soft mode can dominate that part in a cell.", "known_error": "These weren't themselves checked against measurements. In 356 oxide cells both constants were a median 2% above those of a method in VASP, whose static constant erred by about 25% against measured oxides. That one was 1.6 to 1.8 times too high for five of nine films with much La or Zr, and only 0.4 to 0.6 of the four highest measured constants, those of Nb₂O₅, SrTa₂O₆, LaLuO₃ and a bismuth borate.", "electronic_dielectric_constant": 5.37, "static_dielectric_constant": 27.0, "mean_born_charges_e": {"La": 4.55, "N": -3.36, "O": -2.7, "Zr": 5.03}}, "notes_on_the_results": {"remarks": ["1 of the 6 melts showed Bragg peaks at first, and ended amorphous only when cooled again, faster."]}, "run_times": ["r²SCAN+rVV10 relaxation, perturbation theory with a field and Allen–Feldman sums in our DFT code (99 atoms): 559 s on 16 vCPUs (AMD EPYC)."]}